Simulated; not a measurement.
{"formula": "MgZn3Al", "space_group": "P2_1/m", "property": "orbital make-up of the electronic states", "method": {"name": "r²SCAN, with Löwdin's projections of the states", "program": "our DFT code", "known_error": "In our tests on 61 crystals, our DFT code and VASP agreed within 0.05 eV on a centre and 1 point on a share nine times in ten, but another choice of orbitals often changes a share by 10 to 60% of itself, and typically moves a centre by 0.1 eV, or by 0.3 for an early metal's d and 0.7 for a metal's p."}, "notes": ["Our DFT code projects the states on free atoms' orbitals, made orthogonal by Löwdin's method, and our own script averages over energy, so counts and shares are approximate.", "A shell's centre is the mean energy of the middle 80% of its filled states, over all its element's atoms, and its marks are the means around their 10% and 90% points. Its count includes its share of the bonds, so a formally empty shell has one too.", "In our tests against measurement (in arXiv:1505.05245 and arXiv:2007.11150), r²SCAN put the d states of Zn and Cd 1.6 to 3.2 eV too high.", "Energies are from the Fermi level, and states are counted down to −17 eV. A shell may have gaps between its marks, so its centre is a mean and needn't be a level. Weight in a distant band can pull a mark far out, and the centre too.", "Densities of states are of both spins, and are converged to about 5%, except beside narrow peaks and in dips. Those at the Fermi level are averaged over about 0.1 eV, so beside a steep edge they take in its tail."], "caution": "Some of these results are doubtful; see the notes after them.", "values": {"filled_shells": {"Zn 3d": {"electrons_per_atom": 10.0, "centre_eV": -8.04, "lower_mark_eV": -8.6, "upper_mark_eV": -7.5}, "Al 3p": {"electrons_per_atom": 3.2, "centre_eV": -3.82, "lower_mark_eV": -8.0, "upper_mark_eV": -1.0}}, "states_at_the_fermi_level_per_eV_per_atom": 0.26, "mean_states_per_eV_per_atom_in_ranges_from_the_fermi_level": {"−1.5 to 0 eV": 0.27, "−0.3 to 0 eV": 0.25, "0 to 0.3 eV": 0.29, "0 to 1.5 eV": 0.32}, "shares_at_the_fermi_level_percent": {"Al 3p": 23, "Zn 3d": 2, "the rest": 75}, "states_at_the_fermi_level_per_eV_per_atom_of_its_element": {"Zn 3d": 0.008, "Al 3p": 0.3}}, "structure": {"cell": {"a": 5.035, "b": 5.056, "c": 6.402, "beta": 91.84}, "sites": [["Mg", "2e", 0.1266, 0.25, 0.3733], ["Zn", "2e", 0.6341, 0.25, 0.5444], ["Zn", "4f", 0.3597, 0.0014, 0.813], ["Al", "2e", 0.9031, 0.25, 0.8991]], "relaxed_in": "r²SCAN", "starting_structure": "a calculated one from the Alexandria database"}, "ground_state": {"method": "r²SCAN", "program": "our DFT code", "energy_above_hull_meV_per_atom": 68, "magnetic_order": "none"}, "notes_on_the_results": {"notes": ["Within 1.5 eV of the Fermi level the density of states, per eV and atom and averaged over about 0.1 eV, is highest (0.38) at +1.25 eV. Within 1.5 eV of the Fermi level it is lowest (0.22) at −0.85 eV.", "The rest of the states lies in shells that aren't named, such as most elements' outer s, or in no orbital, as between the atoms. At the Fermi level it is so large that the named shells are a poor description. Most metals' empty p shells aren't projected on, so their neighbours' counts and shares take in part of that weight."]}, "run_times": {"this_property": ["Our DFT code, r²SCAN single point with density of states (10 atoms, 294 k-points, 1,859-point k-mesh for the density of states): 26 s on 16 vCPUs (AMD EPYC)."]}}